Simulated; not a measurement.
{"formula": "InGaSeS", "space_group": "P3m1", "property": "effective masses", "method": {"name": "r²SCAN+rVV10 without spin–orbit coupling or phonons, as the bare bands' conductivity masses, averaged over each edge's carriers at 300 K", "program": "The DFT code and BoltzTraP2 26.3.1", "known_error": "In our tests against HSE06 with spin–orbit coupling, r²SCAN's mean masses were 8% off for the electrons of 12 semiconductors and 13% off for the holes of nine, which were mostly too light."}, "notes": ["A carrier's mass is the harmonic mean over directions.", "The distance to the next band is the least at one k-point, among the states within 0.1 eV of the edge.", "Spin–orbit coupling on its heavy atoms can change the masses markedly."], "caution": "The crystal's structure or ground state is in some doubt; see the notes after the results.", "values": {"electron_mass_mₑ": 0.18, "electron_masses_by_direction_mₑ": {"in the ab plane": 0.18, "along c": 0.19}, "electron_density_of_states_mass_mₑ": 0.17, "effective_density_of_conduction_states_at_300_K_per_cm3": 1.8e+18, "conduction_bottom_at": "A", "distance_to_the_next_conduction_band_eV": 2.27, "hole_mass_mₑ": 0.43, "hole_masses_by_direction_mₑ": {"in the ab plane": 2.4, "along c": 0.16}, "hole_density_of_states_mass_mₑ": 1.3, "effective_density_of_valence_states_at_300_K_per_cm3": 3.7e+19, "valence_top_at": "A", "distance_to_the_next_valence_band_eV": 0.46}, "structure": {"cell": {"a": 3.798, "c": 8.113}, "sites": [["In", "1a", 0, 0, 0], ["Ga", "1a", 0, 0, 0.322], ["Se", "1b", "1/3", "2/3", 0.8289], ["S", "1c", "2/3", "1/3", 0.4424]], "relaxed_in": "r²SCAN+rVV10", "starting_structure": "a calculated one from the Alexandria database"}, "ground_state": {"method": "r²SCAN+rVV10", "program": "dft", "energy_above_hull_meV_per_atom": 78, "magnetic_order": "none"}, "notes_on_the_results": {"notes": ["The remaining notes are on the crystal's structure and ground state.", "At its size, the gap in r²SCAN+rVV10 is typically 20 to 40% too narrow, by our tests, and can be under half the real one."]}, "run_times": {"this_property": ["r²SCAN+rVV10 single point with band energies, 7 runs (4 atoms, 243 k-points): from 6 s (bands at 1 k-point) to 19 s (bands at 320 k-points) on 4 vCPUs (AMD EPYC), summing to 87 s.", "BoltzTraP2, band interpolation and Boltzmann transport (4 atoms, 2 bands, 512 irreducible k-points): 58 s on 4 vCPUs (AMD EPYC).", "Together these used 9.7 vCPU-minutes."]}}